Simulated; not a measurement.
{"formula": "Ba2AgGa", "space_group": "P2_1/m", "property": "relaxed structure and formation energy", "method": {"name": "r²SCAN", "program": "dft", "known_error": "On alloys and other crystals with few anions or none in our tests, it missed measured formation enthalpies by 0.05 eV per atom and volumes by 1.5% on average. Its competing phases and elements may have used any of our builds. Put on one zero, their energies agreed within 0.13 meV per atom in nine of ten, but about one magnetic run in fifty ended in another state."}, "notes": ["A learned potential took the relaxation's first steps, and DFT finished it. No distortion of lower symmetry was looked for, except any that an order of spins or orbitals brings, so the crystal may be unstable against one.", "The hull is built from a list of measured and predicted phases of these elements, in the same method. Most of those were relaxed by a learned potential and then loosely by DFT, which in a few left the potential's cell as it was.", "In our tests the cohesive energies of 22 transition metals missed by 0.4 eV per atom on average, and a compound carries its elements' errors in proportion.", "The states at the Fermi level are averaged over about 0.1 eV.", "A label such as Ba1 counts that element's sites, in the structure's order.", "The formation energy is relative to bcc Ba, fcc Ag and α-Ga.", "Our list of phases has no other structure of this formula, so none was compared."], "values": {"formation_energy_eV_per_atom": -0.34, "energy_above_hull_meV_per_atom": 37, "cohesive_energy_eV_per_atom": 2.79, "band_gap_eV": 0.0, "states_at_fermi_level_per_eV_per_atom": 0.35, "unenhanced_sommerfeld_coefficient_mJ_per_K2_per_mol_of_atoms": 0.82, "density_g_per_cm3": 5.27, "volume_Å3_per_atom": 35.64, "magnetic_order": "none", "dimensions_of_bonding": 3, "is_polar": false, "nearest_neighbours_Å": {"Ag–Ga": 2.69, "Ba–Ag": 3.34}, "neighbours": {"Ba1": "4 Ag (1 at 3.37, 1 at 3.46 and 2 at 3.73 Å), 3 Ga (1 at 3.37 and 2 at 3.67 Å) and 6 Ba (2 at 4.13, 2 at 4.27 and 2 at 4.34 Å)", "Ba2": "3 Ag (1 at 3.34 and 2 at 3.74 Å), 4 Ga (1 at 3.42, 1 at 3.54 and 2 at 3.67 Å) and 6 Ba (2 at 4.12, 2 at 4.20 and 2 at 4.27 Å)", "Ag": "2 Ga at 2.69 Å (131° apart) and 7 Ba at 3.34 to 3.74 Å", "Ga": "2 Ag at 2.69 Å (131° apart) and 7 Ba at 3.37 to 3.67 Å"}, "lowest_mixture_of_other_formulas": [{"formula": "BaAg", "space_group": "Pnma", "share_of_atoms": 0.5, "formation_energy_eV_per_atom": -0.267, "structure_is_from": "the Materials Project"}, {"formula": "Ba8Ga7", "space_group": "P2_13", "share_of_atoms": 0.288, "formation_energy_eV_per_atom": -0.468, "structure_is_from": "the Materials Project"}, {"formula": "Ba5Ga6", "space_group": "P6_3/mcm", "share_of_atoms": 0.211, "formation_energy_eV_per_atom": -0.515, "structure_is_from": "the Materials Project"}], "energy_above_that_mixture_meV_per_atom": 37}, "structure": {"cell": {"a": 6.268, "b": 4.898, "c": 9.516, "beta": 102.62}, "sites": [["Ba", "2e", 0.2127, 0.25, 0.4219], ["Ba", "2e", 0.7239, 0.25, 0.9341], ["Ag", "2e", 0.6728, 0.25, 0.2757], ["Ga", "2e", 0.18, 0.25, 0.771]], "relaxed_in": "r²SCAN", "before_relaxation": {"source": "a calculated one from the Alexandria database", "space_group": "P2_1/m", "cell": {"a": 6.386, "b": 4.88, "c": 9.629, "beta": 103.86}, "sites": [["Ba", "2e", 0.2111, 0.25, 0.4241], ["Ba", "2e", 0.7218, 0.25, 0.9322], ["Ag", "2e", 0.6667, 0.25, 0.2765], ["Ga", "2e", 0.1748, 0.25, 0.7728]]}}, "notes_on_the_results": {"notes": ["No moments survive from a start with parallel spins."]}, "run_times": {"relaxation_and_ground_state": ["The learned potential PET-MAD, first guess at the structure, which DFT may not use (8 atoms): 11 s on 4 vCPUs (AMD EPYC).", "r²SCAN single point, 3 runs (8 atoms): from 13 s (120 k-points, light settings) to 24 s (120 k-points, spin-polarised, light settings) on 4 vCPUs (AMD EPYC), summing to 57 s.", "r²SCAN relaxation, 2 runs (8 atoms): 15 s (144 k-points, 6 steps) and 22 s (324 k-points, 4 steps) on 16 vCPUs (AMD EPYC).", "r²SCAN single point with band energies (8 atoms, 168 k-points, bands at 256 k-points): 15 s on 16 vCPUs (AMD EPYC).", "Together these used 18 vCPU-minutes."]}}